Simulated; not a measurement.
{"guest": "Sc", "face": "RhAl(110)", "about": "Sc in place of Rh, from the face inwards. That bears on whether it gathers at the face of a growing film of RhAl, or is buried in it. The face was cut from the crystal with a = 2.99 Å, with Al and Rh outermost.", "method": "Plane-wave PAW DFT in VASP 6.6.1, with its usual datasets at 450 eV. rev-vdW-DF2 made the structures, from the proposals of the learned potential PET-MAD. RPBE, BEEF-vdW and r²SCAN+rVV10 are single points on those, with all lengths scaled to each one's own lattice. The face is an ideal one, in a small cell with no other defect, and energies are electronic unless they say otherwise. The slab is Al36Rh36, 10.7 Å thick with its lowest 24 atoms held, in a cell of 0.76 nm² by 24.1 Å. Its k-mesh is 3×3 for structures and 4×4 shifted for energies, which are extrapolated from a Gaussian smearing of 0.2 eV, and have a dipole correction. The slab's runs have no spin, and each state was tested for a magnet from one start in rev-vdW-DF2. Against rev-vdW-DF2's, lengths are +1.1% in RPBE, +0.7% in BEEF-vdW, -0.5% in r²SCAN+rVV10. The guest is counted from solid Sc, and the atom that it replaces from solid Rh, which needn't be in equilibrium with this compound.", "search": "One Rh atom was replaced in each of 3 of its planes. At each site, PET-MAD relaxed 32 starts up to 1.5 Å off the site, and DFT the lowest one or two that stayed within 2.4 Å of it and left the other atoms on theirs. Any structure in which whole planes of the film had slid was set aside, even if lower, since these values are for the unfaulted film. The guest may be lower between the atoms, on top of the face, or where a neighbour has filled the site, none of which is sought here, and nor is any barrier.", "known_errors": ["Our check against measurements, mostly quoted ones, had only lone atoms in pure metals, with no halogen and only two on a lattice site. It added the interstitials' zero-point energies. For the deepest H's energy against the enthalpy of solution in the bulk, in 14 cases (H), rev-vdW-DF2 was off by a mean 0.11 eV (24% of their mean size), and by 21% in the changes between them, which met our mark. The first figure is 42% in RPBE, 52% in BEEF-vdW and 23% in r²SCAN+rVV10. For the face's state against the deepest, beside the enthalpy of segregation, in 15 cases (C, S, Si and H), rev-vdW-DF2 was off by a mean 0.29 eV (23% of their mean size), and by 56% in the changes between them, which missed our mark. The first figure is 25% in RPBE, 25% in BEEF-vdW and 30% in r²SCAN+rVV10. Those on a lattice site were off by 0.70 eV (50%) and 0.75 eV (79%), against measurements that we had marked beforehand as weak.", "In random samples, the differences between a case's states and tops moved by a mean 0.01 eV (1% of their mean size) and at most 0.10 eV, in 174 cases, with two more k-points each way in rev-vdW-DF2. Lone atoms' formation energies then moved by a mean 0.01 eV (1% of their mean size) and at most 0.14 eV, in 171 cases. The Bader charges' grid wasn't tested.", "Our DFT code, a second code with its own datasets, differed on the energies between states and tops by a mean 0.02 eV (1% of their mean size) and at most 0.14 eV, in 122 cases, and in r²SCAN+rVV10 by a mean 0.02 eV (1% of their mean size) and at most 0.15 eV, in 122 cases. It didn't repeat the formation energies.", "On lattice sites, a larger slab moved those differences in rev-vdW-DF2 by a mean 0.11 eV (13% of their mean size) and at most 0.53 eV, in 18 cases, and the formation energies by a mean 0.09 eV (5% of their mean size) and at most 0.59 eV, in 20 cases.", "Between the atoms, a larger slab moved those differences in rev-vdW-DF2 by a mean 0.08 eV (4% of their mean size) and at most 0.37 eV, in 9 cases, and the formation energies by a mean 0.05 eV (4% of their mean size) and at most 0.20 eV, in 9 cases.", "With three times the starts, on the same potential, 1 of 119 states and 1 of 15 tops were new or over 0.05 eV lower."], "sites": [{"site_under_the_outermost_atoms_Å": 0.2, "the_guest_lies": "in the site", "formation_energy_eV": {"rev-vdW-DF2": 0.77, "RPBE": 0.89, "BEEF-vdW": 0.94, "r²SCAN+rVV10": 0.77, "range": "0.17 eV, 20% of their mean size", "signs": "agree"}, "energy_over_that_at_4.3_Å_eV": {"rev-vdW-DF2": -1.5, "RPBE": -1.42, "BEEF-vdW": -1.36, "r²SCAN+rVV10": -1.76, "range": "0.40 eV, 26% of their mean size", "signs": "agree"}, "in_rev-vdW-DF2": {"move_off_the_site_Å": 0.69, "height_over_the_clean_face's_outermost_atoms_Å": 0.5, "nearest_neighbours_Å": {"Al": [2.8, 2.8, 2.84, 2.84, 3.04, 3.04], "Rh": [2.95, 2.95]}, "bader_charge_e": 1.26, "largest_move_of_a_film_atom_Å": 0.21, "it_and_its_neighbours_Å": "Sc 0.00 0.00 0.50; Al 1.54 2.27 -0.03; Al -1.54 -2.28 -0.03; Al -2.68 0.77 -0.03; Al 2.68 -0.78 -0.03; Rh -0.97 2.70 -0.17; Rh 0.97 -2.71 -0.17; Al -0.50 1.39 -2.16; Al 0.50 -1.39 -2.16"}}, {"site_under_the_outermost_atoms_Å": 2.3, "the_guest_lies": "in the site", "formation_energy_eV": {"rev-vdW-DF2": 1.24, "RPBE": 1.41, "BEEF-vdW": 1.4, "r²SCAN+rVV10": 1.44, "range": "0.20 eV, 15% of their mean size", "signs": "agree"}, "energy_over_that_at_4.3_Å_eV": {"rev-vdW-DF2": -1.03, "RPBE": -0.89, "BEEF-vdW": -0.9, "r²SCAN+rVV10": -1.09, "range": "0.20 eV, 20% of their mean size", "signs": "agree"}, "in_rev-vdW-DF2": {"move_off_the_site_Å": 0.4, "height_over_the_clean_face's_outermost_atoms_Å": -1.85, "nearest_neighbours_Å": {"Rh": [2.6, 2.6, 2.96, 2.96], "Al": [2.73, 2.73, 2.75, 2.75, 2.83, 2.83, 2.89, 2.89]}, "bader_charge_e": 1.26, "largest_move_of_a_film_atom_Å": 0.46, "it_and_its_neighbours_Å": "Sc 0.00 0.00 -1.85; Rh -1.89 -0.67 -0.19; Rh 1.89 0.67 -0.19; Al 1.54 2.22 -2.19; Al -1.54 -2.22 -2.19; Al -2.62 0.75 -2.19; Al 2.62 -0.75 -2.19; Al -0.57 1.59 0.42; Al 0.57 -1.59 0.42; Al 0.50 -1.42 -4.33; Al -0.50 1.42 -4.33; Rh 0.99 -2.77 -2.24; Rh -0.99 2.77 -2.24"}}, {"site_under_the_outermost_atoms_Å": 4.3, "the_guest_lies": "in the site", "formation_energy_eV": {"rev-vdW-DF2": 2.27, "RPBE": 2.31, "BEEF-vdW": 2.3, "r²SCAN+rVV10": 2.53, "range": "0.26 eV, 11% of their mean size", "signs": "agree"}, "in_rev-vdW-DF2": {"move_off_the_site_Å": 0.1, "height_over_the_clean_face's_outermost_atoms_Å": -4.23, "nearest_neighbours_Å": {"Al": [2.7, 2.71, 2.72, 2.72, 2.75, 2.75, 2.75, 2.75], "Rh": [2.84, 2.84, 2.93, 2.93, 3.0, 3.0]}, "bader_charge_e": 1.23, "largest_move_of_a_film_atom_Å": 0.22, "it_and_its_neighbours_Å": "Sc 0.00 0.00 -4.23; Al 1.55 2.22 -4.29; Al -1.55 -2.22 -4.29; Al -2.62 0.74 -4.29; Al 2.62 -0.74 -4.29; Al -0.53 1.49 -1.99; Al 0.53 -1.49 -1.99; Al -0.52 1.46 -6.51; Al 0.52 -1.46 -6.51; Rh -1.95 -0.69 -2.28; Rh 1.95 0.69 -2.28; Rh -0.98 2.76 -4.30; Rh 0.98 -2.76 -4.30; Rh 1.96 0.69 -6.39; Rh -1.96 -0.69 -6.39"}}], "run_times": ["rev-vdW-DF2 single points on a crystal at several volumes in VASP, 3 runs (1 to 2 atoms): 361 to 442 s each on 16 vCPUs (AMD EPYC).", "RPBE single points on a crystal at several volumes in VASP, 3 runs (1 to 2 atoms): 27 to 56 s each on 16 vCPUs (AMD EPYC, Intel Xeon).", "BEEF-vdW single points on a crystal at several volumes in VASP, 3 runs (1 to 2 atoms): 242 to 589 s each on 16 vCPUs (AMD EPYC, Intel Xeon).", "r²SCAN+rVV10 single points on a crystal at several volumes in VASP, 3 runs (1 to 2 atoms): 82 to 231 s each on 16 vCPUs (AMD EPYC).", "a search with the learned potential PET-MAD, 4 runs (72 atoms): 37 to 47 s each on 16 vCPUs (AMD EPYC, Intel Xeon).", "rev-vdW-DF2 relaxation of a slab in VASP, with the learned potential PET-MAD choosing the steps, 5 runs (72 atoms): 911 to 1,335 s each on 16 vCPUs (AMD EPYC, Intel Xeon).", "rev-vdW-DF2 single point on a slab in VASP, with Bader's charges by critic2, 4 runs (72 atoms): 408 to 1,063 s each on 16 vCPUs (AMD EPYC, Intel Xeon).", "RPBE, BEEF-vdW and r²SCAN+rVV10 single points on a slab in VASP, 4 runs (72 atoms): 2,490 to 5,279 s each on 16 vCPUs (AMD EPYC, Intel Xeon).", "rev-vdW-DF2 test for spin in VASP, 4 runs (72 atoms): 3,441 to 9,857 s each on 16 vCPUs (AMD EPYC, Intel Xeon)."]}